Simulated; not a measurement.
{"formula": "C7H10ClN3O3S", "space_group": "P-1", "property": "relaxed structure and formation energy", "method": {"name": "r²SCAN+rVV10", "program": "dft", "known_error": "On molecular and organic crystals with hydrogen in our tests, none with a Hubbard U, it put 14 formation energies 0.1 eV per atom below their measured enthalpies, and made volumes 5% too small, on average. Its competing phases and elements may have used any of our builds. Put on one zero, their energies agreed within 0.13 meV per atom in nine of ten, but about one magnetic run in fifty ended in another state."}, "notes": ["The hull is built from a list of measured and predicted phases of these elements, in the same method. Most of those were relaxed by a learned potential and then loosely by DFT, which in a few left the potential's cell as it was.", "The formation energy leaves out zero-point energy, which matters with so much hydrogen, and in our tests those of compounds rich in N–H bonds lay 0.06 to 0.19 eV per atom below their measured enthalpies.", "The cohesive energy is relative to free atoms, and not to free molecules.", "An organic compound can lie far above the hull and still keep, since its bonds change only over high barriers.", "The groups are judged by their atoms' distances, and leave out bonds to metals.", "A label such as C1 counts that element's sites, in the structure's order.", "The formation energy is relative to graphite, H₂ molecules, O₂ molecules, N₂ molecules, orthorhombic S₈ and Cl₂ molecules.", "Our list of phases has no other structure of this formula, so none was compared.", "In a crystal of molecules, the gap in r²SCAN+rVV10 was typically 35 to 45% narrower than by G₀W₀ in our tests."], "structure": {"cell": {"a": 7.046, "b": 7.288, "c": 11.307, "alpha": 79.75, "beta": 83.71, "gamma": 64.8}, "sites": [["C", "2i", 0.0327, 0.2668, 0.3869], ["C", "2i", 0.2172, 0.0853, 0.0517], ["C", "2i", 0.2339, 0.1433, 0.9285], ["C", "2i", 0.2518, 0.884, 0.0965], ["C", "2i", 0.2918, -0.0001, 0.8494], ["C", "2i", 0.3054, 0.7409, 0.0186], ["C", "2i", 0.3278, 0.7981, 0.896], ["H", "2i", 0.0395, 0.9844, 0.3834], ["H", "2i", 0.0747, 0.5288, 0.3742], ["H", "2i", 0.1747, 0.1991, 0.1113], ["H", "2i", 0.2498, 0.4855, 0.6142], ["H", "2i", 0.2607, 0.7211, 0.6071], ["H", "2i", 0.2352, 0.8403, 0.1924], ["H", "2i", 0.2847, -0.0093, 0.3763], ["H", "2i", 0.3059, 0.3004, 0.372], ["H", "2i", 0.3281, 0.5847, 0.0528], ["H", "2i", 0.3707, 0.6874, 0.8344], ["O", "2i", 0.0854, 0.1845, 0.6558], ["O", "2i", 0.402, 0.8715, 0.643], ["O", "2i", 0.4293, 0.1864, 0.6615], ["N", "2i", 0.1259, 0.066, 0.3832], ["N", "2i", 0.1472, 0.374, 0.3787], ["N", "2i", 0.176, 0.641, 0.599], ["S", "2i", 0.304, 0.0671, 0.6903], ["Cl", "2i", 0.1751, 0.3989, 0.8767]], "relaxed_in": "r²SCAN+rVV10", "before_relaxation": {"source": "a measured one from the Crystallography Open Database", "space_group": "P-1", "cell": {"a": 7.121, "b": 7.347, "c": 11.661, "alpha": 80.2, "beta": 83.67, "gamma": 63.97}, "sites": [["C", "2i", 0.0383, 0.2644, 0.386], ["C", "2i", 0.2197, 0.0929, 0.0434], ["C", "2i", 0.2317, 0.1473, 0.9239], ["C", "2i", 0.256, 0.8934, 0.088], ["C", "2i", 0.2857, 0.0033, 0.8478], ["C", "2i", 0.3058, 0.7498, 0.0136], ["C", "2i", 0.3234, 0.8034, 0.8943], ["H", "2i", 0.0563, 0.9951, 0.388], ["H", "2i", 0.0892, 0.502, 0.3811], ["H", "2i", 0.1868, 0.1917, 0.0944], ["H", "2i", 0.232, 0.5078, 0.6022], ["H", "2i", 0.244, 0.7109, 0.5984], ["H", "2i", 0.2467, 0.8555, 0.1697], ["H", "2i", 0.2689, 0.0008, 0.3781], ["H", "2i", 0.2888, 0.3056, 0.3739], ["H", "2i", 0.328, 0.6139, 0.0443], ["H", "2i", 0.3616, 0.7028, 0.8439], ["O", "2i", 0.0787, 0.1835, 0.6607], ["O", "2i", 0.3932, 0.8688, 0.649], ["O", "2i", 0.4198, 0.1811, 0.6643], ["N", "2i", 0.1316, 0.0644, 0.3838], ["N", "2i", 0.1514, 0.369, 0.3796], ["N", "2i", 0.1694, 0.6407, 0.6037], ["S", "2i", 0.2958, 0.0655, 0.6934], ["Cl", "2i", 0.1717, 0.4016, 0.8732]]}}, "values": {"formation_energy_eV_per_atom": -0.394, "energy_above_hull_meV_per_atom": 191, "cohesive_energy_eV_per_atom": 4.58, "band_gap_eV": 3.96, "gap_is_direct": false, "least_direct_gap_eV": 4.1, "density_g_per_cm3": 1.62, "volume_Å3_per_atom": 10.33, "magnetic_order": "none", "covalent_groups_of_non_metals_per_formula_unit": {"CH6N3": 1, "C6H4ClO3S": 1}, "dimensions_of_bonding": 0, "is_polar": false, "nearest_neighbours_Å": {"H–N": 1.01, "C–H": 1.08, "C–N": 1.33, "C–C": 1.39, "O–S": 1.46, "C–Cl": 1.73}, "neighbours": {"C1": "3 N (2 at 1.33 and 1 at 1.34 Å)", "C2, C4, C6 and C7": "1 H at 1.08 Å and 2 C at 1.39 Å (C–C–C 120 to 121°)", "C3": "2 C at 1.39 and 1.40 Å (121° apart) and 1 Cl at 1.73 Å", "C5": "2 C at 1.39 and 1.40 Å (119° apart) and 1 S at 1.78 Å", "H1, H2, H5, H7 and H8": "1 N at 1.01 to 1.02 Å, facing 1 O at 1.88 to 1.92 Å (N–H···O 165 to 172°)", "H3, H6, H9 and H10": "1 C at 1.08 Å", "H4": "1 N at 1.02 Å, facing 1 O at 2.01 Å (N–H···O 170°)", "O1, O2 and O3": "1 S at 1.46 to 1.47 Å", "N1, N2 and N3": "2 H at 1.01 to 1.02 Å (118 to 121° apart) and 1 C at 1.33 to 1.34 Å", "S": "3 O (1 at 1.46 and 2 at 1.47 Å) and 1 C at 1.78 Å", "Cl": "1 C at 1.73 Å"}, "lowest_mixture_of_other_formulas": [{"formula": "(NH4)2SO4", "space_group": "Pna2_1", "share_of_atoms": 0.45, "formation_energy_eV_per_atom": -0.92, "structure_is_from": "the Materials Project"}, {"formula": "C", "share_of_atoms": 0.28}, {"formula": "NH4Cl", "space_group": "P-43m", "share_of_atoms": 0.24, "formation_energy_eV_per_atom": -0.706, "structure_is_from": "the Materials Project"}, {"formula": "N2", "space_group": "P4_2/mnm", "share_of_atoms": 0.02, "formation_energy_eV_per_atom": -0.047, "structure_is_from": "the Materials Project"}, {"formula": "S", "share_of_atoms": 0.01}], "energy_above_that_mixture_meV_per_atom": 191}, "measured": ["Measured at 173 K: a = 7.121 Å, b = 7.347 Å, c = 11.661 Å, α = 80.20°, β = 83.67° and γ = 63.97° (Journal of the American Chemical Society, 2007; COD 4110206). The relaxed volume is 4.3% smaller. In the measured cell, the relaxed fractional coordinates put every atom but H within 0.12 Å of its measured place, and every H within 0.29 Å. A measured place of H is often rough, above all where it was found with X-rays, which hardly see H and put it too near the atom that it is bonded to."], "notes_on_the_results": {"notes": ["DFT reaches this structure both by itself and after a learned potential has taken the relaxation's first steps. No distortion of lower symmetry was looked for, except any that an order of spins or orbitals brings, so the crystal may be unstable against one.", "The strongest bonds, judged by their lengths, form separate C₆H₄O₃SCl and CH₆N₃ groups, and the shortest contact between those is H–O at 1.88 Å. Between atoms other than H it is O–N at 2.89 Å.", "No moments survive from a start with parallel spins.", "The band gap is indirect, from the zone-boundary point k = (0.5, 0, 0) to Γ. The least direct gap lies at a point near k = (0.39, 0.1, 0.25). Here k is in the reciprocal axes of the conventional cell."]}, "run_times": {"relaxation_and_ground_state": ["The learned potential PET-MAD, first guess at the structure, which DFT may not use (50 atoms): 42 s on 4 vCPUs (AMD EPYC).", "r²SCAN+rVV10 single point, 2 runs (50 atoms, 18 k-points, spin-polarised): 13 s each on 16 vCPUs (Intel Xeon).", "r²SCAN+rVV10 relaxation, 4 runs (50 atoms): from 15 s (18 k-points, 6 steps) to 52 s (18 k-points, 11 steps) on 16 vCPUs (Intel Xeon), summing to 2.0 min.", "r²SCAN+rVV10 single point with band energies, 3 runs (50 atoms, 18 k-points): from 11 s (bands at 15 k-points) to 25 s (bands at 90 k-points) on 16 vCPUs (Intel Xeon), summing to 56 s.", "Together these used 56 vCPU-minutes."]}}